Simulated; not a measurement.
{"formula": "LiMgN", "space_group": "Pnma", "property": "Seebeck coefficient against doping and temperature", "of": {"carriers": "holes"}, "method": {"name": "Boltzmann equation at a constant relaxation time, on HSE06's bands with spin–orbit coupling, as our own script fitted them to its levels and r²SCAN's", "program": "The DFT code and BoltzTraP2 26.3.1", "known_error": "In our only tests with gaps over 1 eV in r²SCAN, on three oxides and TiCoSb, whose gaps reach 2.2 eV, it fell short of all 14 measured coefficients, typically by a third."}, "notes": ["BoltzTraP2 interpolated the bands from 418 k-points that symmetry leaves distinct, and misses further points near the edges by about 2 meV.", "Each mass is that of one parabolic band with as many holes and the same conductivity or Seebeck coefficient.", "The values without an axis are for grains of all orientations side by side.", "While one sign of carrier conducts, the coefficient depends on how the relaxation time changes with energy, and not on its length. The second set of values has scattering in proportion to the density of states, which in doped crystals missed measurements by more, nearly always falling short, and sometimes had the wrong sign.", "Doping only moves the Fermi level in the static crystal's bands, which is crude at 10²¹ per cm³. Phonon drag and polarons are left out, and whether the crystal can be so doped or so heated isn't calculated.", "The remaining notes are on the crystal's structure and ground state.", "The gap in r²SCAN is typically 20 to 30% too narrow, by our tests."], "caution": "Some of these results are doubtful; see the notes after them.", "structure": {"cell": {"a": 7.13, "b": 3.482, "c": 4.983}, "sites": [["Li", "4c", 0.0968, 0.25, 0.0271], ["Mg", "4c", 0.1437, 0.25, 0.5198], ["N", "4c", 0.3796, 0.25, 0.7691]], "relaxed_in": "r²SCAN", "starting_structure": "a calculated one from the Materials Project"}, "values": {"net_doping_per_cm3": [1e+18, 1e+19, 1e+20, 1e+21], "seebeck_coefficient_microvolt_per_K": {"300 K": [665, 469, 283, 137], "600 K": [790, 592, 395, 210], "900 K": [845, 647, 449, 256]}, "seebeck_coefficient_with_scattering_by_density_of_states_microvolt_per_K": {"300 K": [548, 351, 170, 75], "600 K": [692, 494, 301, 142], "900 K": [768, 570, 374, 192]}, "seebeck_coefficient_by_axis_microvolt_per_K": {"a": {"300 K": [775, 577, 377, 170], "600 K": [833, 635, 436, 235], "900 K": [870, 672, 474, 275]}, "b": {"300 K": [630, 433, 248, 115], "600 K": [763, 565, 370, 194], "900 K": [831, 633, 435, 247]}, "c": {"300 K": [686, 489, 301, 140], "600 K": [794, 596, 399, 209], "900 K": [840, 642, 444, 248]}}, "conductivity_over_relaxation_time_1e18_per_ohm_m_s": {"300 K": [0.02, 0.19, 1.9, 17], "600 K": [0.017, 0.17, 1.7, 17], "900 K": [0.016, 0.16, 1.6, 15]}, "conductivity_over_relaxation_time_by_axis_1e18_per_ohm_m_s": {"a": {"300 K": [0.0078, 0.079, 0.87, 13], "600 K": [0.012, 0.12, 1.3, 14], "900 K": [0.013, 0.13, 1.3, 14]}, "b": {"300 K": [0.034, 0.34, 3.1, 22], "600 K": [0.023, 0.23, 2.2, 20], "900 K": [0.019, 0.19, 1.9, 18]}, "c": {"300 K": [0.017, 0.17, 1.7, 17], "600 K": [0.016, 0.16, 1.6, 16], "900 K": [0.015, 0.15, 1.5, 15]}}, "fermi_level_below_the_valence_band_top_eV": {"300 K": [-0.12, -0.06, 0.0, 0.09], "600 K": [-0.32, -0.2, -0.08, 0.05], "900 K": [-0.55, -0.37, -0.19, 0.0]}, "conductivity_mass_in_electron_masses": {"300 K": [1.4, 1.4, 1.5, 1.6], "600 K": [1.6, 1.6, 1.6, 1.7], "900 K": [1.8, 1.8, 1.8, 1.8]}, "seebeck_mass_in_electron_masses": {"300 K": [3.8, 3.8, 4.1, 5.4], "600 K": [5.0, 5.0, 5.0, 5.2], "900 K": [5.1, 5.1, 5.1, 5.1]}, "highest_power_factor_over_relaxation_time_1e10_W_per_m_K2_s": {"300 K": 33, "600 K": 73, "900 K": 100}, "doping_at_that_power_factor_per_cm3": {"300 K": 1e+21, "600 K": 1e+21, "900 K": 1e+21}, "seebeck_coefficient_at_that_power_factor_microvolt_per_K": {"300 K": 137, "600 K": 210, "900 K": 256}, "gap_of_these_bands_eV": 3.48}, "ground_state": {"method": "r²SCAN", "program": "dft", "energy_above_hull_meV_per_atom": 0, "magnetic_order": "none"}, "notes_on_the_results": {"notes": ["The bands are r²SCAN's, corrected by a fit to HSE06's own levels at 52 k-points. Near the edges the fit misses a point that is left out of it by about 3 meV, on average.", "The bands have a gap of 3.48 eV, against a gap of 2.96 eV in r²SCAN with spin–orbit coupling.", "Within 0.3 eV of their top, the valence bands have maxima at Γ (one valley) and at Γ (one valley, shared by 2 bands, 0.07 eV lower).", "The highest power factor is sought among the dopings of 10¹⁷ to 10²¹ per cm³ that give the coefficient the carriers' own sign, and leave the Fermi level within 0.5 eV of the gap. At 300, 600 and 900 K it is still rising at one of those limits."]}, "run_times": {"this_property": ["r²SCAN+SOC single point with band energies, 6 runs (12 atoms, 80 k-points): from 8 s (bands at 42 k-points) to 14 s (bands at 129 k-points) on 16 vCPUs (AMD EPYC), summing to 65 s.", "Gaussian-process model of a hybrid's correction to the bands, 3 runs: 2 s each on 4 vCPUs (AMD EPYC), summing to 6 s.", "HSE06+SOC single point with band energies, 2 runs (12 atoms, 54 k-points, light settings): 42 s (bands at 20 k-points) and 43 s (bands at 16 k-points) on 16 vCPUs (AMD EPYC).", "BoltzTraP2, band interpolation and Boltzmann transport (12 atoms, 10 bands, 418 irreducible k-points): 8 s on 4 vCPUs (AMD EPYC).", "BoltzTraP2, band interpolation and search for valleys (12 atoms, 10 bands, 418 irreducible k-points): 4 s on 4 vCPUs (AMD EPYC).", "Together these used 41 vCPU-minutes."]}}